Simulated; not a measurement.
{"formula": "HgBeSe2", "space_group": "I-42d", "property": "Bader charges", "method": {"name": "r²SCAN, with Bader's analysis of the density", "program": "our DFT code", "known_error": "In our tests on over 100 crystals, our DFT code's and VASP's mean charges of an element differed by 0.01 e in the median, and by about 0.3 e at most, in perchlorates, where our DFT code's match a calculation with all the electrons."}, "notes": ["A Bader charge is not an oxidation state: in a salt it's usually smaller, and in an alloy it also counts how the atoms share the space.", "Our own script averages the atoms' charges, and gives any maximum of the density on a bond between two like atoms of a non-metal or metalloid to those atoms.", "The values leave out spin–orbit coupling.", "The remaining notes are on the crystal's structure and ground state.", "The gap in r²SCAN is typically 20 to 30% too narrow, by our tests."], "structure": {"cell": {"a": 5.743, "c": 10.849}, "sites": [["Hg", "4a", 0, 0, 0], ["Be", "4b", 0, 0, 0.5], ["Se", "8d", 0.3128, 0.25, 0.125]], "relaxed_in": "r²SCAN", "starting_structure": "a calculated one from the Alexandria database"}, "values": {"mean_charges_e": {"Hg": 0.44, "Be": 1.64, "Se": -1.04}, "mean_basin_volumes_Å3": {"Hg": 25.3, "Be": 2.4, "Se": 30.9}}, "ground_state": {"method": "r²SCAN", "program": "our DFT code", "energy_above_hull_meV_per_atom": 30, "magnetic_order": "none"}, "run_times": {"this_property": ["Our DFT code, r²SCAN single point with Bader charges (8 atoms, 245 k-points): 15 s on 4 vCPUs (AMD EPYC)."]}}